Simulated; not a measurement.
{"material": "amorphous Si₀.₈Mg₀.₂O₁.₈ on InGaP₂", "family": "amorphous insulators on silicon, germanium and other cubic channels", "design": {"channel": "InGaP2", "host": "Si", "guest": "Mg", "share": 0.2, "nitrogen": 0}, "what": "one cell of amorphous Si₀.₈Mg₀.₂O₁.₈", "formula": "Mg8O72Si32", "method": "Quenched from the melt with the learned potential PET-MAD, which also gave the vibrations, and relaxed with its cell in r²SCAN (our DFT code). The gap with vibrations is from one snapshot, so its difference from the gap at rest is noisy. A gap is at Γ. It passes over one filled level for every 20 anions, and up to as many empty ones that are spread over fewer than ten atoms. The optical permittivity is from r²SCAN in VASP.", "check_against_measurements": {"summary": "This method failed its check, against internal photoemission from one group on 12 channels and photoemission from seven groups on silicon. Between channels, a change in the insulator's conduction edge over the channel's valence edge was 0.68 eV off (root mean square), where 0.5 was allowed and predicting no change gives 0.70. A change of insulator was 0.69 eV off for electrons, against 0.64, and 0.87 for holes, against 0.92. Without silica, both were about twice as far off as predicting no change. Against internal photoemission, the conduction edges of insulators other than silica lay 0.5 eV too low on silicon, on average, and 0.5 eV too high on germanium. Barriers for holes were 0.7 eV too high on average, and Al₂O₃'s and HfO₂'s on silicon 0.9 to 2.3 eV too high. Nine of the alloy channels weren't compared, SiGe among them. The channel's gap, which the barrier for electrons subtracts, is unchecked, as are the density, the permittivity and the bonds.", "properties": {}}, "caveats": ["By our own rule, a cell is partly crystallised if its cations' strongest Bragg peak is over half a perfect crystal's. Glassy ones have 0.15 to 0.4 of it, and some lie between.", "The hybrid's gaps of these glasses can miss those of real films by about 2 eV either way. Silica's is 9.9 eV against a measured 8.9 (Afanas'ev and Stesmans, 2000)."], "quench_ps": 13.8, "partly_crystallised": false, "density_g_cm3": 2.34, "optical_permittivity_zz": 2.228, "gap_ev": {"r2scan": 4.915, "hse06": 6.013, "dielectric_dependent_pbe0": 8.778, "dielectric_dependent_pbe0_with_vibrations": 8.824}, "cations": {"Mg": {"anions_around": 4.5, "median_bond_angstrom": 2.023}, "Si": {"anions_around": 4.0, "median_bond_angstrom": 1.619}}, "largest_force_left_ev_angstrom": 0.023, "structure_from_learned_potential": {"lattice_angstrom": [[11.69, 0.0, 0.0], [0.0, 11.69, 0.0], [0.0, 0.0, 11.69]], "sites_fractional": [["O", 0.8019, 0.7179, 0.634], ["Si", 0.4927, 0.1653, 0.1238], ["Si", 0.8357, 0.837, 0.7051], ["Mg", 0.0975, 0.1423, 0.3028], ["Si", 0.7697, 0.0464, 0.586], ["O", 0.2451, 0.1618, 0.2328], ["O", 0.0235, 0.2504, 0.1845], ["O", 0.7296, 0.0893, 0.0326], ["Si", 0.0599, 0.6689, 0.0717], ["O", 0.0586, 0.4914, 0.3874], ["O", 0.4886, 0.9937, 0.6866], ["Si", 0.0806, 0.9147, 0.3084], ["Si", 0.4417, 0.6047, 0.3213], ["O", 0.069, 0.6815, 0.6833], ["O", 0.4272, 0.0445, 0.1173], ["O", 0.1378, 0.7848, 0.312], ["O", 0.317, 0.8709, 0.2145], ["O", 0.6556, 0.7027, 0.0969], ["O", 0.2773, 0.2666, 0.7268], ["Mg", 0.4759, 0.8881, 0.1653], ["Si", 0.2132, 0.9749, 0.5261], ["Si", 0.378, 0.6716, 0.7222], ["Mg", 0.2973, 0.7793, 0.9684], ["Si", 0.2865, 0.2864, 0.195], ["O", 0.8657, 0.8627, 0.0607], ["O", 0.4925, 0.2137, 0.7285], ["Si", 0.1761, 0.1747, 0.708], ["O", 0.1963, 0.7065, 0.1041], ["O", 0.8839, 0.3607, 0.3489], ["Si", 0.0948, 0.2525, 0.0593], ["O", 0.3351, 0.5919, 0.6162], ["Si", 0.5339, 0.6471, 0.0808], ["O", 0.9569, 0.8785, 0.6511], ["O", 0.4349, 0.4069, 0.8276], ["O", 0.9864, 0.6652, 0.1835], ["O", 0.9466, 0.8994, 0.3414], ["Si", 0.7316, 0.1233, 0.1669], ["O", 0.7472, 0.9363, 0.6721], ["Si", 0.0456, 0.7839, 0.6034], ["O", 0.1188, 0.1248, 0.0176], ["Si", 0.131, 0.0187, 0.9253], ["O", 0.8495, 0.4774, 0.9311], ["Si", 0.9321, 0.8501, 0.9461], ["Si", 0.5299, 0.508, 0.8505], ["O", 0.849, 0.8129, 0.839], ["O", 0.8549, 0.3565, 0.7464], ["O", 0.2832, 0.6812, 0.8253], ["O", 0.2479, 0.3863, 0.286], ["Si", 0.8333, 0.6918, 0.5022], ["Si", 0.9038, 0.321, 0.2172], ["O", 0.6023, 0.1459, 0.2091], ["O", 0.1585, 0.8556, 0.5685], ["O", 0.2283, 0.936, 0.9772], ["O", 0.1708, 0.0842, 0.8101], ["O", 0.5196, 0.6971, 0.3866], ["Si", 0.933, 0.449, 0.4426], ["O", 0.0988, 0.9868, 0.1972], ["O", 0.4267, 0.5046, 0.4158], ["O", 0.739, 0.7501, 0.4191], ["O", 0.4092, 0.793, 0.664], ["O", 0.061, 0.4574, 0.7667], ["O", 0.9562, 0.3829, 0.5605], ["O", 0.2139, 0.3196, 0.0787], ["O", 0.1489, 0.9956, 0.4038], ["O", 0.7919, 0.0189, 0.2347], ["O", 0.5588, 0.875, 0.503], ["O", 0.6105, 0.8651, 0.2705], ["Si", 0.1663, 0.3888, 0.3979], ["Si", 0.7713, 0.3953, 0.8494], ["Si", 0.6604, 0.1661, 0.9386], ["O", 0.3486, 0.954, 0.5157], ["O", 0.6571, 0.4639, 0.8127], ["O", 0.9711, 0.7307, 0.4858], ["O", 0.4406, 0.7516, 0.0569], ["O", 0.0083, 0.9601, 0.9047], ["O", 0.0613, 0.5435, 0.0041], ["Mg", 0.0284, 0.6576, 0.3395], ["Si", 0.6083, 0.803, 0.394], ["Si", 0.8634, 0.0125, 0.3551], ["Si", 0.4066, 0.3186, 0.7241], ["O", 0.1861, 0.0939, 0.5935], ["O", 0.3114, 0.6539, 0.2985], ["O", 0.493, 0.5749, 0.1978], ["O", 0.1068, 0.2687, 0.4191], ["O", 0.9441, 0.1208, 0.3725], ["O", 0.6417, 0.0889, 0.827], ["O", 0.4963, 0.6163, 0.7702], ["O", 0.8792, 0.1189, 0.6092], ["O", 0.7719, 0.9922, 0.4555], ["O", 0.9133, 0.4351, 0.1403], ["Si", 0.5697, 0.1026, 0.7092], ["Mg", 0.2573, 0.0161, 0.1374], ["Mg", 0.1232, 0.6016, 0.8092], ["Si", 0.2503, 0.7545, 0.2283], ["O", 0.85, 0.5591, 0.4566], ["O", 0.4288, 0.386, 0.6051], ["O", 0.0574, 0.246, 0.6865], ["O", 0.6522, 0.1204, 0.6007], ["O", 0.7991, 0.2419, 0.1832], ["O", 0.2344, 0.4336, 0.507], ["Si", 0.986, 0.3692, 0.7015], ["Mg", 0.9876, 0.1977, 0.5212], ["O", 0.0131, 0.3241, 0.9741], ["O", 0.5261, 0.548, 0.9817], ["Mg", 0.7438, 0.8241, 0.1566], ["Si", 0.4543, 0.9007, 0.5908], ["Si", 0.3603, 0.4828, 0.5354], ["Si", 0.9585, 0.448, 0.0088], ["O", 0.4213, 0.2768, 0.1689], ["O", 0.5403, 0.2018, 0.9977], ["O", 0.7334, 0.2806, 0.9158], ["O", 0.0318, 0.7473, 0.9597]]}, "structure_after_r2scan": {"lattice_angstrom": [[11.589, 0.145, -0.005], [0.145, 11.69, -0.216], [-0.005, -0.216, 11.767]], "sites_fractional": [["O", 0.8008, 0.7187, 0.6358], ["Si", 0.4914, 0.1598, 0.1202], ["Si", 0.8377, 0.8363, 0.7089], ["Mg", 0.096, 0.1452, 0.3014], ["Si", 0.7787, 0.0481, 0.5874], ["O", 0.2419, 0.1622, 0.2282], ["O", 0.0186, 0.2534, 0.186], ["O", 0.7387, 0.0922, 0.0313], ["Si", 0.0528, 0.6714, 0.0728], ["O", 0.0538, 0.4926, 0.3878], ["O", 0.4905, 0.0032, 0.6837], ["Si", 0.0815, 0.9162, 0.3054], ["Si", 0.4434, 0.6009, 0.3202], ["O", 0.0934, 0.6678, 0.652], ["O", 0.4264, 0.0395, 0.1128], ["O", 0.1384, 0.7849, 0.3102], ["O", 0.3172, 0.8673, 0.2115], ["O", 0.6619, 0.6847, 0.0998], ["O", 0.2816, 0.2573, 0.7276], ["Mg", 0.479, 0.885, 0.1645], ["Si", 0.2105, 0.9756, 0.5222], ["Si", 0.3861, 0.6787, 0.7221], ["Mg", 0.2998, 0.7771, 0.9707], ["Si", 0.2828, 0.2853, 0.1928], ["O", 0.8583, 0.8656, 0.0618], ["O", 0.5034, 0.2236, 0.7356], ["Si", 0.1746, 0.1723, 0.7122], ["O", 0.1921, 0.7044, 0.1035], ["O", 0.8813, 0.3607, 0.3538], ["Si", 0.0882, 0.2535, 0.0605], ["O", 0.3522, 0.5933, 0.6163], ["Si", 0.5369, 0.6369, 0.0835], ["O", 0.9666, 0.8644, 0.6672], ["O", 0.4238, 0.4201, 0.8158], ["O", 0.9756, 0.6801, 0.1837], ["O", 0.9482, 0.9022, 0.3415], ["Si", 0.7332, 0.1242, 0.1663], ["O", 0.7555, 0.9388, 0.6685], ["Si", 0.0509, 0.7782, 0.595], ["O", 0.1129, 0.1244, 0.0176], ["Si", 0.1276, 0.017, 0.9243], ["O", 0.8382, 0.4777, 0.9382], ["Si", 0.927, 0.8514, 0.9483], ["Si", 0.5265, 0.5102, 0.8482], ["O", 0.8417, 0.8154, 0.8421], ["O", 0.8549, 0.3573, 0.749], ["O", 0.2854, 0.689, 0.8204], ["O", 0.2459, 0.3872, 0.2862], ["Si", 0.8303, 0.6924, 0.5039], ["Si", 0.8966, 0.3248, 0.2205], ["O", 0.6006, 0.1404, 0.2055], ["O", 0.1543, 0.8579, 0.5567], ["O", 0.2273, 0.9343, 0.9745], ["O", 0.1663, 0.0813, 0.8102], ["O", 0.5177, 0.698, 0.3844], ["Si", 0.9318, 0.449, 0.4479], ["O", 0.097, 0.9853, 0.1952], ["O", 0.432, 0.5031, 0.4139], ["O", 0.7385, 0.7488, 0.4183], ["O", 0.4157, 0.7992, 0.6665], ["O", 0.0555, 0.4678, 0.7715], ["O", 0.9585, 0.3862, 0.5645], ["O", 0.2083, 0.3186, 0.079], ["O", 0.1537, 0.9983, 0.3983], ["O", 0.7949, 0.025, 0.2366], ["O", 0.5599, 0.8766, 0.5026], ["O", 0.6135, 0.8598, 0.2699], ["Si", 0.1656, 0.3924, 0.3987], ["Si", 0.7674, 0.3932, 0.8512], ["Si", 0.6647, 0.1642, 0.9393], ["O", 0.3475, 0.9541, 0.5184], ["O", 0.6518, 0.458, 0.808], ["O", 0.9658, 0.7334, 0.4821], ["O", 0.4438, 0.744, 0.0607], ["O", 0.0044, 0.9579, 0.9074], ["O", 0.051, 0.5412, 0.0166], ["Mg", 0.0264, 0.6594, 0.3356], ["Si", 0.6074, 0.8019, 0.3921], ["Si", 0.8646, 0.0179, 0.356], ["Si", 0.4057, 0.3193, 0.7194], ["O", 0.1772, 0.0937, 0.5935], ["O", 0.3123, 0.651, 0.2947], ["O", 0.497, 0.5669, 0.198], ["O", 0.1111, 0.2724, 0.4218], ["O", 0.9461, 0.1246, 0.376], ["O", 0.647, 0.0842, 0.8274], ["O", 0.5028, 0.6262, 0.7789], ["O", 0.8928, 0.1131, 0.6107], ["O", 0.7735, 0.9973, 0.4552], ["O", 0.9022, 0.4386, 0.1475], ["Si", 0.5761, 0.107, 0.7114], ["Mg", 0.2559, 0.0134, 0.1355], ["Mg", 0.1325, 0.6077, 0.7912], ["Si", 0.2511, 0.7519, 0.2261], ["O", 0.8446, 0.5577, 0.4647], ["O", 0.4229, 0.3755, 0.5964], ["O", 0.0593, 0.252, 0.693], ["O", 0.6613, 0.126, 0.6069], ["O", 0.7914, 0.2468, 0.1867], ["O", 0.2339, 0.4477, 0.5039], ["Si", 0.9854, 0.3753, 0.7052], ["Mg", 0.9964, 0.1972, 0.525], ["O", 0.0041, 0.3246, 0.9781], ["O", 0.5232, 0.5388, 0.982], ["Mg", 0.7536, 0.8019, 0.1616], ["Si", 0.4559, 0.9045, 0.592], ["Si", 0.3649, 0.4822, 0.5321], ["Si", 0.9477, 0.4498, 0.0168], ["O", 0.4184, 0.2734, 0.1661], ["O", 0.5407, 0.1955, 0.9972], ["O", 0.732, 0.2793, 0.9141], ["O", 0.0268, 0.7449, 0.9595]]}, "run_times": ["r²SCAN and HSE06 on the channel's crystal in our DFT code (8 atoms): 85 s on 16 vCPUs (Intel Xeon).", "melt, quench and vibrations of the glass with PET-MAD, 6 runs (112 atoms): 4,597 to 8,632 s each on 4 vCPUs (AMD EPYC).", "r²SCAN relaxation of the glass in our DFT code, 6 runs (112 atoms): 106 to 1,488 s each on 16 vCPUs (AMD EPYC, Intel Xeon).", "levels of the glass in our DFT code, once with HSE06 and twice with dielectric-dependent PBE0, 6 runs (112 atoms): 199 to 477 s each on 16 vCPUs (AMD EPYC, Intel Xeon).", "melt and quench of the insulator on the channel with PET-MAD, 10 runs (254 atoms): 724 to 1,937 s each on 16 vCPUs (AMD EPYC, Intel Xeon).", "r²SCAN relaxation of the stack in our DFT code, 10 runs (254 atoms): 180 to 504 s each on 16 vCPUs (AMD EPYC)."]}